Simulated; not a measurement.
{"formula": "La6PtZn5", "space_group": "Cmmm", "property": "Bader charges", "method": {"name": "r²SCAN, with Bader's analysis of the density", "program": "our DFT code", "known_error": "In our tests on over 100 crystals, our DFT code's and VASP's mean charges of an element differed by 0.01 e in the median, and by about 0.3 e at most, in perchlorates, where our DFT code's match a calculation with all the electrons."}, "notes": ["Sites are numbered by element in the order of the structure's list, and are given only where an element's atoms differ by 0.05 e or more.", "A Bader charge is not an oxidation state: in a salt it's usually smaller, and in an alloy it also counts how the atoms share the space.", "Our own script averages the atoms' charges, and gives any maximum of the density on a bond between two like atoms of a non-metal or metalloid to those atoms.", "Electrons between the atoms, as in an electride, count as an atom's unless the density has a maximum there.", "The values leave out spin–orbit coupling."], "structure": {"cell": {"a": 5.283, "b": 15.905, "c": 7.448}, "sites": [["La", "4k", 0, 0, 0.2405], ["La", "8n", 0, 0.3394, 0.2473], ["Pt", "2b", 0.5, 0, 0], ["Zn", "2c", 0.5, 0, 0.5], ["Zn", "4i", 0, 0.1791, 0], ["Zn", "4j", 0, 0.174, 0.5]], "relaxed_in": "r²SCAN", "starting_structure": "a calculated one from the Alexandria database"}, "values": {"mean_charges_e": {"La": 1.22, "Pt": -1.96, "Zn": -1.07}, "charges_of_unlike_sites_e": {"La1": 1.25, "La2": 1.2, "Zn1": -1.12, "Zn2": -1.03, "Zn3": -1.08}, "mean_basin_volumes_Å3": {"La": 24.7, "Pt": 32.2, "Zn": 26.6}}, "ground_state": {"method": "r²SCAN", "program": "our DFT code", "energy_above_hull_meV_per_atom": 26, "magnetic_order": "none"}, "run_times": {"this_property": ["Our DFT code, r²SCAN single point with Bader charges (12 atoms, 320 k-points): 21 s on 16 vCPUs (AMD EPYC)."]}}